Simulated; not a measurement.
{"formula": "Ca5PbS6", "space_group": "C2/m", "property": "spin–orbit splittings at the band edges", "method": {"name": "r²SCAN with spin–orbit coupling", "program": "dft", "known_error": "In our tests on 11 semiconductors with no atom heavier than tellurium, r²SCAN's split-off energies were typically 5% under the measured ones (in Carrier and Wei, arXiv:cond-mat/0403409), while its gaps are usually too narrow, and its spin splittings have had only one test against measurement (Sakano et al., arXiv:1205.3005)."}, "notes": ["The bands, and so the gap, were made self-consistent with spin–orbit coupling, with no atom moved.", "The crystal has an inversion, which with time reversal keeps every level twofold, so no band's spins are split.", "Coordinates of k are in the reciprocal axes of the conventional cell.", "The remaining notes are on the crystal's structure and ground state.", "The gap in r²SCAN is typically 20 to 30% too narrow, by our tests."], "values": {"r²SCAN_gap_without_the_coupling_eV": 2.83, "r²SCAN_gap_with_the_coupling_eV": 2.82, "valence_top_at": "near k = (0.16, 0.02, 0.33)", "conduction_bottom_at": "zone-boundary point k = (0, 1, 0)", "valence_spin_splitting_meV": 0, "valence_spin_splitting_coefficient_α_eV_Å": 0, "conduction_spin_splitting_meV": 0, "conduction_spin_splitting_coefficient_α_eV_Å": 0}, "structure": {"cell": {"a": 7.047, "b": 12.205, "c": 7.042, "beta": 109.5}, "sites": [["Ca", "2a", 0, 0, 0], ["Ca", "4g", 0, 0.3353, 0], ["Ca", "4h", 0, 0.1673, 0.5], ["Pb", "2d", 0, 0.5, 0.5], ["S", "4i", 0.2429, 0, 0.7557], ["S", "8j", 0.2437, 0.1712, 0.2453]], "relaxed_in": "r²SCAN", "starting_structure": "a calculated one from the Alexandria database"}, "ground_state": {"method": "r²SCAN", "program": "dft", "energy_above_hull_meV_per_atom": 13, "magnetic_order": "none"}, "notes_on_the_results": {"notes": ["Without the coupling, neither edge is a threefold level that lies clear of the other bands, so no split-off energy is given."]}, "run_times": {"this_property": ["r²SCAN+SOC single point with band energies (12 atoms, 36 k-points, with a search for the band edges over many further k-points): 13 s on 16 vCPUs (Intel Xeon)."]}}